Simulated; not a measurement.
{"formula": "C3H5N5", "space_group": "P2_1/c", "property": "electric field gradients and quadrupole couplings", "method": {"name": "r²SCAN+rVV10", "program": "dft", "known_error": "In our tests on 74 crystals, 83 quadrupole couplings of various elements lay typically 10% from the measured ones, and within 25% four times in five, though small ones can be far off."}, "notes": ["The gradients are for atoms at rest. Vzz is the tensor's principal value of largest size. A coupling is the size of eQVzz/h, for the isotope's tabulated quadrupole moment Q (Stone, IAEA, INDC(NDS)-0833, 2021). A site's number counts its element's sites in the structure's order.", "Our tests had no ²H, and no ¹⁴N in a molecule. Where water or a CH₃, NH₃ or NH₄ group turns, a measured coupling is an average, and can be far smaller.", "The remaining notes are on the crystal's structure and ground state.", "In a crystal of molecules, the gap in r²SCAN+rVV10 was typically 35 to 45% narrower than by G₀W₀ in our tests."], "caution": "Some of these results are doubtful; see the notes after them.", "values": {"sites": {"C1": {"Vzz_1e21_V_per_m2": 3.95, "asymmetry": 0.35}, "C2": {"Vzz_1e21_V_per_m2": 3.38, "asymmetry": 0.52}, "C3": {"Vzz_1e21_V_per_m2": 1.56, "asymmetry": 0.95}, "H1": {"Vzz_1e21_V_per_m2": 2.72, "asymmetry": 0.05, "isotope": "2H", "quadrupole_coupling_size_MHz": 0.188, "highest_NQR_line_MHz": 0.144}, "H2": {"Vzz_1e21_V_per_m2": 2.66, "asymmetry": 0.06, "isotope": "2H", "quadrupole_coupling_size_MHz": 0.184, "highest_NQR_line_MHz": 0.141}, "H3": {"Vzz_1e21_V_per_m2": 2.61, "asymmetry": 0.07, "isotope": "2H", "quadrupole_coupling_size_MHz": 0.18, "highest_NQR_line_MHz": 0.138}, "H4": {"Vzz_1e21_V_per_m2": 2.7, "asymmetry": 0.06, "isotope": "2H", "quadrupole_coupling_size_MHz": 0.187, "highest_NQR_line_MHz": 0.143}, "H5": {"Vzz_1e21_V_per_m2": 2.89, "asymmetry": 0.2, "isotope": "2H", "quadrupole_coupling_size_MHz": 0.199, "highest_NQR_line_MHz": 0.159}, "N1": {"Vzz_1e21_V_per_m2": -8.55, "asymmetry": 0.84, "Vzz_axis": "at 46° to its shortest bond (to N)", "isotope": "14N", "quadrupole_coupling_size_MHz": 4.22, "highest_NQR_line_MHz": 4.05}, "N2": {"Vzz_1e21_V_per_m2": -7.19, "asymmetry": 0.53, "Vzz_axis": "at 85° to its shortest bond (to C)", "isotope": "14N", "quadrupole_coupling_size_MHz": 3.56, "highest_NQR_line_MHz": 3.14}, "N3": {"Vzz_1e21_V_per_m2": -9.16, "asymmetry": 0.56, "Vzz_axis": "at 53° to its shortest bond (to N)", "isotope": "14N", "quadrupole_coupling_size_MHz": 4.53, "highest_NQR_line_MHz": 4.03}, "N4": {"Vzz_1e21_V_per_m2": 7.45, "asymmetry": 0.81, "Vzz_axis": "at 50° to its shortest bond (to C)", "isotope": "14N", "quadrupole_coupling_size_MHz": 3.68, "highest_NQR_line_MHz": 3.51}, "N5": {"Vzz_1e21_V_per_m2": -9.67, "asymmetry": 0.39, "Vzz_axis": "at 76° to the line to its nearest atom, an H", "isotope": "14N", "quadrupole_coupling_size_MHz": 4.78, "highest_NQR_line_MHz": 4.05}}}, "structure": {"cell": {"a": 7.07, "b": 6.71, "c": 10.103, "beta": 111.02}, "sites": [["C", "4e", 0.1444, 0.1107, 0.337], ["C", "4e", 0.2457, 0.1992, 0.9206], ["C", "4e", 0.3333, 0.0384, 0.5731], ["H", "4e", -0.018, 0.1284, 0.2826], ["H", "4e", 0.1328, 0.1048, 0.9401], ["H", "4e", 0.2134, 0.0602, 0.2619], ["H", "4e", 0.3243, 0.1135, 0.8644], ["H", "4e", 0.4548, 0.1849, 0.1432], ["N", "4e", 0.1542, 0.7223, 0.9714], ["N", "4e", 0.1915, 0.5299, 0.9543], ["N", "4e", 0.2662, 0.7345, 0.6004], ["N", "4e", 0.3819, 0.6061, 0.1691], ["N", "4e", 0.3919, 0.2245, 0.5566]], "relaxed_in": "r²SCAN+rVV10", "starting_structure": "a measured one from the Crystallography Open Database"}, "ground_state": {"method": "r²SCAN+rVV10", "program": "dft", "energy_above_hull_meV_per_atom": 299, "magnetic_order": "none"}, "notes_on_the_results": {"notes": ["By Löwdin's projections, N1's p orbital along the axis of Vzz holds 1.47 electrons, and the two across it 1.07 each on average; N3's p orbital along the axis of Vzz holds 1.48 electrons, and the two across it 1.06 each on average; N5's p orbital along the axis of Vzz holds 1.67 electrons, and the two across it 1.21 each on average. These counts move charge from anions to cations, so they compare only between sites with like neighbours, and to about 0.03 electron. In our tests such counts followed large changes of a gradient, but not always those of about 10%.", "Where the asymmetry is near 1, Vzz's sign and axis say little.", "The remaining notes are on the crystal's structure and ground state.", "Its volume ends 8% smaller than in the measured structure from which it began. The calculation leaves out thermal and zero-point expansion.", "Another structure of this formula, a measured one (COD 2214190) in space group P2_1/c too, made of separate C₃H₅N₅ molecules whose atoms are bonded differently, lies 251 meV per atom below the crystal."]}, "run_times": {"this_property": ["r²SCAN+rVV10 single point with electric field gradients (52 atoms, 90 k-points): 13 s on 16 vCPUs (AMD EPYC).", "r²SCAN+rVV10 single point (52 atoms, 90 k-points): 29 s on 16 vCPUs (Intel Xeon).", "Together these used 11 vCPU-minutes."]}}